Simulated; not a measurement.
{"formula": "La4Fe3Al16", "space_group": "P4/mmm", "property": "magnetic ground state among collinear orders", "method": {"name": "r²SCAN", "program": "dft", "known_error": "On metals of V to Ni other than oxides and halides in our tests, it told rightly whether a magnet has a net moment or is an antiferromagnet in 82 of 96, made strong magnets' net moments 14% too large on average, and gave moments to 13 of 22 that have no magnetic order. Its competing phases and elements may have used any of our builds. Put on one zero, their energies agreed within 0.13 meV per atom in nine of ten, but about one magnetic run in fifty ended in another state."}, "notes": ["The moments are spins alone, and a site's is that within a sphere whose radius is about 0.4 of its atom's shortest bond.", "A label such as Fe1 counts that element's sites, in the structure's order.", "r²SCAN puts the magnetic metals Cr, Fe and Co too low in energy beside many of their compounds, so one that has been made can seem unstable, most of all where that element is among its competing phases.", "Plain r²SCAN's moments in the antiferromagnetic metals that we tested were about right where the measured ones are large, but 1 to 2 μB too high where those are about 2 μB or less. Plain r²SCAN also gives moments, small or large, to many metals that have no magnetic order."], "caution": "Some of these results are doubtful; see the notes after them.", "values": {"magnetic_order": "antiferromagnetic", "kind_of_order_is_decided_in_this_method": true, "net_moment_μB_per_formula_unit": 0.0, "site_moments_μB": {"Fe1": [2.22, -2.22], "Fe2": [2.02, -2.02]}, "list_of_orders": [{"order": "the ground state's order (spins opposed in all of the Fe2–Fe2 pairs at 4.40 Å and half of the Fe1–Fe2 pairs at 6.56 Å)", "energy_meV_per_magnetic_atom": -68}, {"order": "spins opposed in none of the Fe2–Fe2 pairs at 4.40 Å and all of the Fe1–Fe2 pairs at 6.56 Å", "energy_meV_per_magnetic_atom": -8.6}, {"order": "spins opposed in none of the Fe2–Fe2 pairs at 4.40 Å and half of the Fe1–Fe2 pairs at 6.56 Å", "energy_meV_per_magnetic_atom": -7.6}, {"order": "parallel spins", "energy_meV_per_magnetic_atom": 0}]}, "structure": {"cell": {"a": 6.224, "c": 11.561}, "sites": [["La", "4i", 0, 0.5, 0.1922], ["Fe", "1a", 0, 0, 0], ["Fe", "2e", 0, 0.5, 0.5], ["Al", "2g", 0, 0, 0.2201], ["Al", "2h", 0.5, 0.5, 0.1949], ["Al", "4j", 0.2813, 0.2813, 0], ["Al", "8r", 0.248, 0.248, 0.3877]], "relaxed_in": "r²SCAN", "starting_structure": "a guess, made by putting other elements into a known structure and scaling its cell"}, "ground_state": {"method": "r²SCAN", "program": "dft", "energy_above_hull_meV_per_atom": 105}, "notes_on_the_results": {"notes": ["By their coarse meshes of k-points, the list's energies can be several meV off.", "Spins are opposed in all of the Fe2–Fe2 pairs at 4.40 Å and in none of the Fe1–Fe1 pairs at 6.22 Å.", "This is the lowest state found from 12 collinear starts. The list's distances and energies, per Fe, are from rougher runs with fewer k-points, on the structure relaxed from parallel spins. With the two compared states relaxed and with the full k-points, this state lies 75 meV per Fe below parallel spins. The list leaves out further states, from +16.2 up.", "In its magnetic order, a distortion shifts atoms by up to 0.01 Å, which is averaged out in the structure that is given."]}}